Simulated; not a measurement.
{"formula": "LaFeO3", "space_group": "R-3c", "property": "magnetic ground state among collinear orders", "method": {"name": "r²SCAN+U (U = 2.5 eV on Fe)", "program": "dft", "known_error": "On oxides and halides with a U in our tests, it told rightly whether a magnet has a net moment or is an antiferromagnet in 158 of 184, missed measured ordered moments by 0.3 μB on average, and gave an order to 10 of 11 that really have none. Its competing phases and elements may have used one too. Put on one zero, their energies agreed within 0.13 meV per atom in nine of ten, but about one magnetic run in fifty ended in another state."}, "notes": ["The moments are spins alone, and a site's is that within a sphere whose radius is about 0.4 of its atom's shortest bond.", "A real form can lie above another if it is made at high pressure or temperature. DFT can also misrank two forms, as r²SCAN puts rutile above anatase, and hcp Co above bcc.", "In our tests on oxides, the gap in r²SCAN with a U missed measured ones by 0.5 eV on average, and was about as often too wide as too narrow."], "caution": "Some of these results are doubtful; see the notes after them.", "values": {"magnetic_order": "antiferromagnetic", "kind_of_order_is_decided_in_this_method": true, "net_moment_μB_per_formula_unit": 0.0, "site_moments_μB": {"Fe": [3.92, -3.92]}, "list_of_orders": [{"order": "the ground state's order (spins opposed in all of the Fe–Fe pairs at 3.95 Å and none at 5.54 Å)", "energy_meV_per_magnetic_atom": -246}, {"order": "spins opposed in 2/3 of the Fe–Fe pairs at 3.95 Å and 2/3 at 5.54 Å", "energy_meV_per_magnetic_atom": -172}, {"order": "spins opposed in half of the Fe–Fe pairs at 3.95 Å and all at 5.54 Å", "energy_meV_per_magnetic_atom": -137}, {"order": "spins opposed in half of the Fe–Fe pairs at 3.95 Å and 1/3 at 5.54 Å", "energy_meV_per_magnetic_atom": -135}, {"order": "parallel spins", "energy_meV_per_magnetic_atom": 0}]}, "measured": ["Measured on LaFeO3 (orthorhombic perovskite, Pnma): saturation moment per atom 0.0088 μB (single crystal, in a saturating field, weak ferromagnetic moment of canted antiferromagnet, bulk).", "Measured on LaFeO3 (orthorhombic perovskite, Pnma): saturation moment per atom 0.0088 μB (single crystal, in a saturating field, weak ferromagnetic moment of canted antiferromagnet)."], "structure": {"cell": {"a": 5.596, "c": 13.454}, "sites": [["La", "6a", 0, 0, 0.25], ["Fe", "6b", 0, 0, 0], ["O", "18e", 0.4301, 0, 0.25]], "relaxed_in": "r²SCAN+U (U = 2.5 eV on Fe)", "starting_structure": "a measured one from the Crystallography Open Database"}, "ground_state": {"method": "r²SCAN+U", "program": "dft", "energy_above_hull_meV_per_atom": 6}, "notes_on_the_results": {"notes": ["By their coarse meshes of k-points, the list's energies can be several meV off.", "The crystal lies 6 meV per atom above another structure of this formula, a measured one (COD 1561805) in space group Pnma.", "Spins are opposed in all of the Fe–Fe pairs at 3.93 Å and in none at 5.53 Å. The spins form alternating (101) layers, 2.3 Å apart. The pairs that O bridges at over 140° are Fe–O–Fe at 3.93 Å (158°), all opposed.", "This is the lowest state found from seven collinear starts. The list's distances and energies, per Fe, are from rougher runs with fewer k-points, on the structure relaxed from parallel spins. With the two compared states relaxed and with the full k-points, this state lies 252 meV per Fe below parallel spins. The list leaves out further states, from −90 up."]}}